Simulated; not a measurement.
{"formula": "Sr2ZnCoO2Se2", "space_group": "P3m1", "property": "band gap and magnetic moments under pressure", "method": {"name": "r²SCAN, from cells of slightly less and more volume with the shape and atoms relaxed, at 0 K", "program": "dft", "known_error": "In our tests of r²SCAN on nine mostly stiff crystals without moments, the gap's dE/d ln V was on average 1.0 eV from the measured one and its dE/dP 7 meV per GPa, though a soft crystal's error per GPa can be many times that, and those tests say nothing of a magnet's slopes."}, "notes": ["The remaining notes are on the crystal's structure and ground state.", "r²SCAN can choose the wrong magnetic order, or give one to a crystal that really has none.", "r²SCAN puts the magnetic metals Cr, Fe and Co too low in energy beside many of their compounds, so this crystal's energy above the hull may be too high."], "caution": "The crystal's structure or ground state is in some doubt; see the notes after the results.", "structure": {"cell": {"a": 4.018, "c": 11.644}, "sites": [["Sr", "1a", 0, 0, 0], ["Sr", "1b", "1/3", "2/3", 0.4921], ["Zn", "1c", "2/3", "1/3", 0.7158], ["Co", "1c", "2/3", "1/3", 0.2189], ["O", "1c", "2/3", "1/3", 0.0601], ["O", "1c", "2/3", "1/3", 0.5542], ["Se", "1a", 0, 0, 0.2899], ["Se", "1b", "1/3", "2/3", 0.7971]], "relaxed_in": "r²SCAN", "starting_structure": "a calculated one from the Open Quantum Materials Database"}, "values": {"gap_slope_with_pressure_meV_per_GPa": -21.0, "gap_slope_with_log_volume_eV": 1.31, "least_direct_gap_slope_with_log_volume_eV": 1.31, "log_moment_slope_with_log_volume": 0.17, "hydrostatic_bulk_modulus_GPa": 62.4}, "ground_state": {"method": "r²SCAN", "program": "dft", "energy_above_hull_meV_per_atom": 15, "band_gap_eV": 1.39, "magnetic_order": "antiferromagnetic"}, "notes_on_the_results": {"notes": ["With 2% less and more volume (steps of 0.02 in ln V), and the shape and atoms relaxed, in the same magnetic order, the pressure changes by +1.31 and −1.19 GPa, which is a bulk modulus of 62.4 GPa. Each 1% of volume changes a by 0.26% and c by 0.47%.", "The r²SCAN gap changes by −26 meV when squeezed and by +26 meV when stretched, so dE/d ln V is 1.31 eV and dE/dP is −21.0 meV per GPa.", "The gap stays direct, so the least direct gap has nearly the same slope.", "The integral of the spin density's size, which is 0.35 μB per atom, changes by −0.36% when squeezed and by +0.33% when stretched, so d ln m/d ln V is 0.17.", "The remaining notes are on the crystal's structure and ground state.", "A non-collinear magnetic order, of which none was calculated, is likely to be lower.", "In its magnetic order, a distortion shifts atoms by up to 0.01 Å, which is averaged out in the structure that is given.", "Without a U, the gap in r²SCAN of a compound with moments on an open d shell can be several times too narrow."]}, "run_times": {"this_property": ["r²SCAN relaxation in a fixed cell, 7 runs (32 atoms, 60 k-points, spin-polarised): from 84 s (2 steps) to 2.6 min (5 steps) on 16 vCPUs (AMD EPYC), summing to 14 min.", "r²SCAN single point with band energies, 3 runs (32 atoms, 60 k-points, bands at 26 k-points, spin-polarised): 83 to 96 s each on 16 vCPUs (AMD EPYC), summing to 4.5 min.", "Together these used 5.0 vCPU-hours."]}}